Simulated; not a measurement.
{"formula": "RaRuF6", "space_group": "R-3m", "property": "electric field gradients and quadrupole couplings", "method": {"name": "r²SCAN", "program": "dft", "known_error": "In our tests on 74 crystals, none a known magnet or with a U, 83 quadrupole couplings lay typically 10% from the measured ones, but small ones can be far off, and in four salts with nearly degenerate d orbitals Fe's Mössbauer splittings were mostly 1.6 to 3 times too large."}, "notes": ["The gradients are for atoms at rest. Vzz is the tensor's principal value of largest size. A coupling is the size of eQVzz/h, for the isotope's tabulated quadrupole moment Q (Stone, IAEA, INDC(NDS)-0833, 2021).", "We haven't compared a gradient at Ra with measurement, so the known error doesn't cover it.", "The gradients are those of the magnetic state, whose order, uneven filling of the orbitals or slight distortion can give a site a gradient or an asymmetry that the structure's symmetry forbids. Where it makes a site's atoms differ, the largest is given. An NQR line leaves out the hyperfine field of that order, which would split it.", "The values leave out spin–orbit coupling.", "The remaining notes are on the crystal's structure and ground state.", "Nearly all the compounds of Ra from which the hull is built are copies of like elements' compounds, so a missing competing phase is likelier than usual.", "The magnetic orders were compared without spin–orbit coupling, which is strong on Ru, and can change which is lowest.", "r²SCAN can choose the wrong magnetic order, or give one to a crystal that really has none."], "caution": "The crystal's structure or ground state is in some doubt; see the notes after the results.", "structure": {"cell": {"a": 7.645, "c": 7.303}, "sites": [["Ra", "3a", 0, 0, 0], ["Ru", "3b", 0, 0, 0.5], ["F", "18h", 0.1174, 0.8826, 0.6554]], "relaxed_in": "r²SCAN", "starting_structure": "a guess, made by putting other elements into another crystal's structure, with its cell estimated from like compounds, by learned potentials and a fit to DFT's volumes"}, "values": {"sites": {"Ra": {"Vzz_1e21_V_per_m2": 9.08, "asymmetry": 0.01}, "Ru": {"Vzz_1e21_V_per_m2": -26.8, "asymmetry": 0.07, "Vzz_axis": "along c", "isotope": "101Ru", "quadrupole_coupling_size_MHz": 298, "highest_NQR_line_MHz": 89.2}, "F": {"Vzz_1e21_V_per_m2": 13.3, "asymmetry": 0.08}}}, "ground_state": {"method": "r²SCAN", "program": "dft", "energy_above_hull_meV_per_atom": 0, "magnetic_order": "antiferromagnetic", "kind_of_order_is_decided_in_this_method": false}, "notes_on_the_results": {"notes": ["By Löwdin's projections, Ru's d orbitals hold 5.87 electrons, and dxy + dx²−y² − (dxz + dyz)/2 − dz² is −0.66, with z along the axis of Vzz. These counts move charge from anions to cations, so they compare only between sites with like neighbours, and to about 0.03 electron. A positive imbalance makes Vzz more positive, but uneven p orbitals, which aren't counted, often outweigh it.", "The remaining notes are on the crystal's structure and ground state.", "The magnetic order is undecided, since the lowest states are too close to rank with confidence.", "Without a U, the gap in r²SCAN of a compound with moments on an open d shell can be several times too narrow."]}, "run_times": {"this_property": ["r²SCAN single point with electric field gradients (16 atoms, 250 k-points, spin-polarised): 25 s on 16 vCPUs (Intel Xeon).", "r²SCAN single point (16 atoms, 250 k-points, spin-polarised): 46 s on 16 vCPUs (Intel Xeon).", "Together these used 19 vCPU-minutes."]}}